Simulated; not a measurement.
{"formula": "Pd2MnGe", "space_group": "Fm-3m", "property": "surface energy and work function", "of": {"face": "(1 0 0)", "termination": "half a plane of Pd, with MnGe at 1.55 Å beneath it as cut"}, "method": {"name": "r²SCAN on a slab", "program": "dft", "known_error": "In our r²SCAN tests on four faces of Fe and Ni, work functions were 0.25 to 1.0 eV too low, and Fe's mean surface energy matched measurement; other magnets' are untested."}, "notes": ["The slab was started in the crystal's magnetic order, and no other was tried at the face.", "The surface stress is rough: in our test on one face of a metal, it went from 0.8 to 1.9 N/m with the mesh and the thickness.", "The moments are sizes, for each element's outermost atoms, however deep those lie. Each is within a sphere whose radius is about 0.4 of its atom's shortest bond, so a change in that bond at the face changes the value by that alone.", "The cut leaves half of one plane on each side, and a face that ends in a whole plane can have very different values.", "The cut breaks 20.9 Pd–Ge (2.68 Å), 20.9 Pd–Mn (2.68 Å), 20.9 Pd–Pd (3.09 Å) and 10.5 Mn–Ge (3.09 Å) bonds per nm², for the two new faces together.", "The slab is bare and stoichiometric. A learned potential (PET-OMat) chose its cut and starting positions, from which r²SCAN relaxed it, with its middle held. A reconstruction may have been missed, and no other thickness was tried.", "The remaining notes are on the crystal's structure and ground state.", "r²SCAN can give a metal moments that are too large, or that the real one lacks, and can choose the wrong order."], "structure": {"cell": {"a": 6.187}, "sites": [["Pd", "8c", 0.25, 0.25, 0.25], ["Mn", "4a", 0, 0, 0], ["Ge", "4b", 0.5, 0.5, 0.5]], "relaxed_in": "r²SCAN", "starting_structure": "a calculated one from the Materials Project", "slab": {"atoms": 32, "thickness_A": 12.4, "surface_cell": {"a": 4.37, "b": 8.75, "gamma": 90.0}}}, "values": {"surface_energy_J_per_m2": 1.4, "work_function_eV": 4.43, "tensile_surface_stress_averaged_over_directions_N_per_m": 1.5, "outer_atoms_move_out_from_slab_middle_A": {"Pd": -0.27}, "moment_within_spheres_of_topmost_atoms_μB": {"Mn": 4.2}, "their_moment_within_spheres_in_the_crystal_μB": {"Mn": 4.11}}, "ground_state": {"method": "r²SCAN", "program": "dft", "energy_above_hull_meV_per_atom": 63, "magnetic_order": "ferromagnetic"}, "notes_on_the_results": {"notes": ["Another cut of this face gives 1.38 J/m², as the mean of its two sides."]}, "run_times": {"this_property": ["The learned potential PET-OMat, first guess at the structure, which DFT may not use (4 atoms): 9 s on 4 vCPUs (Intel Xeon).", "The learned potential PET-OMat, screening and relaxations of candidate slabs, 3 runs (at most 96 atoms): from 35 s (1 face) to 2.0 min (8 faces) on 16 vCPUs (AMD EPYC), summing to 3.4 min.", "r²SCAN relaxation in a fixed cell (20 atoms, 54 k-points, spin-polarised, cell with vacuum, 4 steps): 75 s on 4 vCPUs (Intel Xeon 6975P-C).", "r²SCAN relaxation in a fixed cell, 4 runs (spin-polarised, cell with vacuum): from 24 s (12 atoms, 81 k-points, 5 steps) to 84 s (32 atoms, 45 k-points, 5 steps) on 16 vCPUs, summing to 3.6 min.", "r²SCAN single point, 6 runs (spin-polarised): from 80 s (4 atoms, 3,211 k-points) to 6.6 min (24 atoms, 104 k-points, cell with vacuum) on 4 vCPUs, summing to 17 min.", "r²SCAN single point, 4 runs (spin-polarised): from 23 s (12 atoms, 169 k-points, cell with vacuum) to 1.7 min (32 atoms, 91 k-points, cell with vacuum) on 16 vCPUs (AMD EPYC), summing to 3.8 min.", "Together these used 4.1 vCPU-hours.", "These runs were for 5 cuts of its faces together."]}}